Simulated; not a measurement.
{"reaction": "[WOF₄(H₂O)]⁻ + e⁻ ⇌ [WF₄(OH)₂]²⁻", "what": "Reduction of W(V) with 4 × fluoride, at a net charge of −1, to W(IV), with no proton", "ligand": {"name": "fluoride", "as_a_neutral_molecule": "HF", "SMILES_without_its_movable_protons,_and_with_its_donors_numbered": "[F-:1]"}, "about": "An equilibrium in water at 25 °C and infinite dilution, of the sort that decides what wet etches, cleans and polishes dissolve and keep in solution. A complex here has one central atom, and is given in its lowest form found, with whatever number of bound waters that has. Ions and ligands are crossed to fill series, so many of these species would really precipitate, polymerise or react further, or form too slowly to be seen, and none of that is considered.", "series": ["Reduction of M(V) with 4 × fluoride, at a net charge of −1, to M(IV), with no proton", "Reduction of W(V) with 4 × L, at a net charge of −1, to W(IV), with no proton", "Reduction of W(V) with n × fluoride, at a net charge of −1, to W(IV), with no proton", "Reduction of W(V) with 4 × fluoride, at a net charge of q, to W(IV), with no proton"], "method": {"solvent": "There are two models of the water, both inside a continuum. The fuller one gives each solute 12 explicit outer waters, beyond any that are bound to its centre. The other has no outer waters. The continuum has no hydrogen bonds, and hydrates small or highly charged ions too weakly, so without outer waters a reaction that neutralises charge is often too favourable by many powers of ten.", "structures": "The learned potential OrbMol-v2, with a cheap continuum and corrections from DFT, searched the number of bound waters, the donors, the protons' places, the shape and the conformation. The lowest forms were then relaxed in B3LYP-D4 by PySCF, in C-PCM water with SMD's radii, with def2-SVP on H to F, def2-TZVP on heavier atoms (less the main groups' f functions), and diffuse functions on N, chalcogens and halogens. They were ranked by their free energy in ωB97M-V, the main method, less 8 kJ/mol for each bound water, which is our estimate of its gain from outer waters. The lowest was given outer waters, as were any close second and any likely form with one or two more bound waters, which may last only among outer ones. The lowest of those was then taken, by that method and the potential's vibrations, or by DFT's own where those were in doubt. It's used in every method. The model with no outer waters uses the form from which that cluster was begun, which needn't be its own lowest. Except under its clusters, a species is described below as it is with no outer waters.", "outer_waters": "The learned potential searched about 250 arrangements of the outer waters on that form, and B3LYP-D4 relaxed the whole of the likeliest cluster in which the solute keeps its protons and ligands. Its vibrations are from one-sided differences of DFT's forces, less the potential's estimate of their anharmonic error. A solute X has the chemical potential of X(H₂O)₁₂, less that of (H₂O)₁₂ at a twelfth of the liquid's concentration. One minimum so stands for the liquid's many arrangements. Bound waters may come off as it relaxes, which leaves more than 12 outer ones, and those further ones are subtracted at water's own chemical potential. The solute's conformation isn't searched again among the waters, so it may keep an inner hydrogen bond that they would really open. A free ligand, or an ion with only water's ligands, usually has the mean of two or three independent searches. Any CCSD(T) value with outer waters is ωB97M-V's, plus what CCSD(T) changes in the reaction without them, in which each proton is for this counted as H₃O⁺ less H₂O. There is none if a species has another form among the waters.", "free_energies": "All methods share the terms for nuclear motion: a rigid rotor with B3LYP-D4's unscaled harmonic vibrations, from differences of its forces, with Grimme's free-rotor entropy for modes under about 100 cm⁻¹. Small imaginary wavenumbers, which waters' nearly free turns often give, count as real. The terms include the spin's multiplicity and the symmetry number, which for a complex and its clusters is that of its donors on the nearest ideal polyhedron, halved if it's chiral and its ligand isn't. A linear complex has the whole molecule's, if that is larger. Other forms, conformers and orbital degeneracy aren't counted. Solutes are at 1 mol/L, and water is the pure liquid.", "stand_ins": "So it searched again, with a closed-shell element standing in for the centre, for the forms and outer waters of [WOF₄(H₂O)]⁻, and for the forms and outer waters of [WF₄(OH)₂]²⁻. DFT relaxed both results with the real element, and the second was taken if it was clearly lower or a new form.", "energies": "Final energies are single points by PySCF, in the def2-TZVPD basis with density fitting, in SMD's continuum of water at 25 °C, with SMD18's radii for Br and I and at least 2 Å for each metal. Elements past Kr have def2's scalar-relativistic core potentials, and there is no other relativity, no spin–orbit coupling and no counterpoise correction. The second continuum is C-PCM, with 1.2 times the van der Waals radii (1.32 Å for H, and at least 2.4 Å for metals) and no surface tensions. The values in a vacuum are on the same structures. There most ions with two or more negative charges don't bind their last electrons, which only the basis holds in. Open shells are unrestricted. Several fillings of the centre's open shell were tried where its levels lie close.", "water": "With outer waters, a water molecule's chemical potential is the step from (H₂O)₁₂ to (H₂O)₁₃, by the means of about 16 searches of each. Without them, it's that of one molecule in the continuum, at 55.34 mol/L.", "protons": "With outer waters, the proton's chemical potential is calculated, as the step from (H₂O)₁₂ to H⁺(H₂O)₁₂. Without them it isn't calculated: its hydration free energy is −1112.5 kJ/mol, which Tissandier and colleagues derived from measurements (as given by Kelly, Cramer and Truhlar, J. Phys. Chem. B 111, 408).", "electrons": "The electron is at the standard hydrogen electrode, with H₂ gas at 1 bar calculated in the same method.", "properties": "Charges, spins and Wiberg's bond orders are of ωB97M-V's orbitals in SMD, in intrinsic atomic orbitals that are built on the free atoms' Hartree–Fock orbitals. The frontier levels are that calculation's too, where the lowest empty one is often a diffuse state, and the dipole is about the centre of mass.", "tests": "Of 464 species that were searched again with twice the starts, 13 came out over 14 kJ/mol lower with outer waters, which is 2.5 powers of ten in a constant, and 13 as much higher. The largest fall was 25 kJ/mol. Of 925 searches of outer waters on ions that had several, 1 ended over 25 kJ/mol above their middle one, or the lower of two. Such a stray is left out, but wouldn't be noticed in a complex with a ligand, which nearly always has only one. In 189 reactions with no outer waters, ωB97M-V/def2-QZVPPD was 2.9 kJ/mol from the main method on average (4.2% of their free energies' mean size). In 189 reactions with no outer waters, ωB97M-V by Psi4 was 0.9 kJ/mol from the main method on average (1.3% of their free energies' mean size).", "runs": "The runs below include those on rival forms, whose warnings needn't apply to the forms that are used."}, "results": [{"model": "with 12 outer waters", "equation": "[WOF₄(H₂O)]⁻ + e⁻ ⇌ [WF₄(OH)₂]²⁻", "known_error": "Against 76 potentials that were measured, or follow from measured constants, ωB97M-V's values with 12 outer waters were 0.20 V off on average (34% of their mean size), with a mean error of +0.12. The other methods' average misses were: PBE0-D3(BJ) 0.19, r²SCAN-D4 0.31, CCSD(T) 0.08 (on 12). Between like-charged cases that differ only in the ion or the ligand, the 104 changes were off by 35% of their measured mean size, and 96% of the 83 of 0.2 V or more had the right sign. Within one oxidation state, the 46 changes were off by 14% of their measured mean size, and 100% of the 35 of 0.2 V or more had the right sign. The check of ωB97M-V, whose marks were 0.3 V, 50% and 85%, was passed. For the 4 with this case's charges, the mean error was +0.44. Too few have this ion or this ligand to give an error for those.", "scatter": "Independent searches of one solute's outer waters scatter by about 6 kJ/mol, which here is a standard deviation of about 0.08 in the value.", "standard potential against the hydrogen electrode, in V": {"ωB97M-V": -1.06, "PBE0-D3(BJ)": -1.09, "r²SCAN-D4": -1.25}, "agreement": "The 3 methods agree in sign, and span 0.19, or 18% of ωB97M-V's value. They share the structures and the model of the water, whose errors aren't in that spread."}, {"model": "with no outer waters", "equation": "[WOF₄(H₂O)]⁻ + e⁻ ⇌ [WF₄(OH)₂]²⁻", "known_error": "Against 76 potentials that were measured, or follow from measured constants, ωB97M-V's values with no outer waters were 0.47 V off on average (83% of their mean size), with a mean error of +0.43. The other methods' average misses were: PBE0-D3(BJ) 0.36, r²SCAN-D4 0.27, LC-ωPBE-D3(BJ) 0.44, CCSD(T) 0.29 (on 12). Between like-charged cases that differ only in the ion or the ligand, the 104 changes were off by 29% of their measured mean size, and 99% of the 83 of 0.2 V or more had the right sign. Within one oxidation state, the 46 changes were off by 18% of their measured mean size, and 100% of the 35 of 0.2 V or more had the right sign. The check of ωB97M-V, whose marks were 0.3 V, 50% and 85%, was missed. For the 4 with this case's charges, the mean error was +0.18. Too few have this ion or this ligand to give an error for those.", "standard potential against the hydrogen electrode, in V": {"ωB97M-V": -1.21, "PBE0-D3(BJ)": -1.44, "r²SCAN-D4": -1.61, "LC-ωPBE-D3(BJ)": -1.29}, "agreement": "The 4 methods agree in sign, and span 0.40, or 33% of ωB97M-V's value. They share the structures and the model of the water, whose errors aren't in that spread.", "in_another_continuum": {"ωB97M-V in C-PCM": -1.26}}], "free_energy's_parts_kJ_per_mol, with H₂ as the reductant": {"ωB97M-V energy in a vacuum": 1851.4, "ωB97M-V SMD solvation": -597.0, "the protons' cited hydration": -1112.5, "B3LYP-D4 nuclear motion, with spin and symmetry": -24.9, "total with no outer waters": 117.0, "ωB97M-V change to the model with outer waters": -14.9, "total with 12 outer waters": 102.1}, "species": [{"species": "[WOF₄(H₂O)]⁻", "spin": "doublet", "spins_tried": ["doublet"], "ωB97M-V_⟨S²⟩": 0.754, "coordination_number": 6, "shape": "distorted octahedral", "opposite_each_other": ["F and F", "F and F", "H₂O and O"], "bonds_to_the_centre": [{"donor": "F", "B3LYP-D4_lengths_Å": [1.963, 1.964, 1.966, 1.968], "ωB97M-V_bond_orders": [0.56, 0.56, 0.56, 0.56]}, {"donor": "O", "B3LYP-D4_lengths_Å": [1.714], "ωB97M-V_bond_orders": [1.82]}, {"donor": "H₂O", "B3LYP-D4_lengths_Å": [2.383], "ωB97M-V_bond_orders": [0.19]}], "ωB97M-V_charges_e": {"W": 2.04, "F, on average": -0.62, "O": -0.68, "H₂O": 0.12}, "ωB97M-V_spin_on_the_centre": 0.92, "most_positive_proton": {"on": "O", "ωB97M-V_charge_e": 0.434, "B3LYP-D4_bond_length_Å": 0.972}, "ωB97M-V_levels_eV": {"highest filled": -7.408, "lowest empty": 0.905}, "ωB97M-V_dipole_D": 6.27, "ωB97M-V_SMD_solvation_energy_kJ_per_mol": -274.1, "B3LYP-D4_zero_point_energy_kJ_per_mol": 91.6, "symmetry_number": 4, "searched": {"relaxations by the learned potential": 352, "constitutions ranked by DFT": 10, "forms that DFT began to relax": 17}, "other_forms": [{"form": "[WOF₄]⁻", "spin": "doublet", "shape": "square pyramidal", "donors": {"F": 4, "O": 1}, "free_energy_above_it_with_no_outer_waters_kJ_per_mol": {"ωB97M-V": 12.4, "PBE0-D3(BJ)": 5.3, "r²SCAN-D4": 11.6, "LC-ωPBE-D3(BJ)": 8.9}}], "B3LYP-D4_harmonic_wavenumbers_cm⁻¹": "86 127 138 147 182 188 202 216 247 255 263 410 519 521 525 571 585 974 1574 3751 3823", "B3LYP-D4_atoms_Å": "W 0.000 0.000 0.000; F 1.593 -0.249 -1.130; F -0.991 -1.097 -1.292; F 1.209 0.282 1.521; F -1.401 -0.423 1.312; O -0.439 1.597 -0.440; O 0.613 -2.221 0.612; H 1.455 -2.307 1.088; H 0.656 -2.868 -0.111", "its_clusters_with_outer_waters": [{"hydrogen_bonds_given_to_the_outer_waters": 2, "hydrogen_bonds_taken_from_them": 5, "ωB97M-V_charge_on_them_e": -0.03, "B3LYP-D4_bonds_to_the_centre_Å": {"F": [1.972, 1.977, 1.981, 1.999], "O": [1.715], "H₂O": [2.224]}, "ωB97M-V_chemical_potential_less_that_with_no_outer_waters_kJ_per_mol": -3.7}], "the_first_cluster's_B3LYP-D4_atoms_Å": "W 0.000 0.000 0.000; F 1.124 -1.599 -0.263; F -1.076 -0.624 -1.537; F 0.763 0.157 1.822; F -1.493 1.196 0.579; O 0.950 1.189 -0.791; O -1.341 -1.436 1.042; H -1.274 -2.428 0.932; H -1.672 -1.242 1.960; O -3.678 -1.592 -1.441; H -2.729 -1.368 -1.520; H -3.711 -2.402 -0.878; O 0.402 -3.916 -1.519; H 0.713 -3.037 -1.217; H -0.120 -3.735 -2.316; O -4.182 0.395 0.342; H -4.066 -0.334 -0.325; H -3.265 0.684 0.525; O 0.596 -4.364 2.785; H 0.351 -4.956 3.513; H 0.567 -3.452 3.173; O -1.166 -4.071 0.737; H -0.552 -4.290 1.484; H -0.631 -4.139 -0.090; O 0.442 -1.809 3.787; H -0.519 -1.677 3.890; H 0.678 -1.163 3.090; O -2.215 3.157 -1.291; H -3.192 3.018 -1.303; H -1.901 2.534 -0.608; O -4.861 -0.924 2.654; H -4.681 -0.465 1.794; H -5.169 -1.810 2.409; O -4.931 2.536 -1.216; H -4.767 1.762 -0.621; H -5.456 3.155 -0.686; O -2.290 -0.913 3.503; H -3.260 -0.961 3.285; H -2.134 0.013 3.745; O -3.852 -3.823 0.203; H -4.309 -3.538 1.009; H -2.921 -3.985 0.483; O -1.109 2.191 -3.629; H -1.542 2.666 -4.353; H -1.528 2.550 -2.809"}, {"species": "[WF₄(OH)₂]²⁻", "spin": "triplet", "spins_tried": ["triplet", "singlet"], "ωB97M-V_⟨S²⟩": 2.006, "coordination_number": 6, "shape": "octahedral", "opposite_each_other": ["F and F", "F and OH", "F and OH"], "bonds_to_the_centre": [{"donor": "F", "B3LYP-D4_lengths_Å": [2.023, 2.024, 2.05, 2.052], "ωB97M-V_bond_orders": [0.49, 0.49, 0.46, 0.46]}, {"donor": "OH", "B3LYP-D4_lengths_Å": [1.983, 1.984], "ωB97M-V_bond_orders": [0.72, 0.72]}], "ωB97M-V_charges_e": {"W": 1.84, "F, on average": -0.69, "OH, on average": -0.53}, "ωB97M-V_spin_on_the_centre": 1.81, "most_positive_proton": {"on": "O", "ωB97M-V_charge_e": 0.38, "B3LYP-D4_bond_length_Å": 0.971}, "ωB97M-V_levels_eV": {"highest filled": -6.534, "lowest empty": 1.013}, "ωB97M-V_dipole_D": 4.88, "ωB97M-V_SMD_solvation_energy_kJ_per_mol": -871.1, "B3LYP-D4_zero_point_energy_kJ_per_mol": 85.1, "symmetry_number": 2, "searched": {"relaxations by the learned potential": 704, "constitutions ranked by DFT": 16, "forms that DFT began to relax": 36}, "B3LYP-D4_harmonic_wavenumbers_cm⁻¹": "120 131 151 156 158 192 196 214 261 340 372 435 438 453 473 526 603 749 760 3745 3747", "B3LYP-D4_atoms_Å": "W 0.000 0.000 0.000; F -0.948 -0.030 1.818; F 0.674 -1.886 0.290; F 1.745 0.506 0.889; F 0.934 0.040 -1.827; O -0.451 1.921 -0.206; O -1.634 -0.722 -0.862; H -2.366 -0.899 -0.249; H -0.934 2.303 0.545", "its_clusters_with_outer_waters": [{"hydrogen_bonds_given_to_the_outer_waters": 2, "hydrogen_bonds_taken_from_them": 9, "ωB97M-V_charge_on_them_e": -0.46, "B3LYP-D4_bonds_to_the_centre_Å": {"F": [1.994, 2.058, 2.061, 2.073], "OH": [1.95, 2.0]}, "ωB97M-V_chemical_potential_less_that_with_no_outer_waters_kJ_per_mol": -25.7}], "the_first_cluster's_B3LYP-D4_atoms_Å": "W 0.000 0.000 0.000; F -0.596 -0.298 1.963; F 0.868 -1.865 0.040; F 1.807 0.546 0.643; F 0.637 0.257 -1.944; O -0.633 1.844 -0.016; O -1.666 -0.885 -0.664; H -2.260 -1.235 0.025; H -1.043 2.256 0.784; O 0.592 -5.096 3.088; H 0.385 -6.040 3.032; H 0.129 -4.692 2.312; O -2.202 2.864 -1.951; H -1.582 2.530 -1.250; H -2.553 2.025 -2.338; O 0.364 2.637 -3.315; H -0.530 2.884 -3.008; H 0.541 1.809 -2.823; O -1.998 3.223 1.950; H -2.213 2.515 2.599; H -2.789 3.320 1.371; O -0.676 -3.928 0.949; H -0.082 -3.229 0.602; H -1.441 -3.420 1.298; O -0.678 -0.682 -4.168; H -0.981 -1.548 -3.822; H -0.145 -0.328 -3.425; O -2.600 -2.105 1.829; H -3.231 -2.148 2.563; H -1.921 -1.447 2.092; O -2.159 1.067 3.681; H -1.581 0.550 3.076; H -2.994 0.576 3.704; O 1.254 -3.376 -2.216; H 1.283 -2.823 -1.410; H 0.302 -3.343 -2.449; O -4.002 3.569 0.021; H -4.689 2.885 0.043; H -3.427 3.327 -0.749; O -2.954 0.352 -2.792; H -2.279 0.108 -3.460; H -2.601 -0.081 -1.979; O -1.476 -2.840 -2.570; H -2.270 -3.394 -2.566; H -1.597 -2.178 -1.840"}], "run_times": ["a search by a learned potential (OrbMol-v2, with a cheap continuum), with single points and forces by B3LYP-D4 in C-PCM water in PySCF, 3 runs (9 to 12 atoms): 118 to 130 s each on 8 vCPUs (AMD EPYC, Intel Xeon).", "relaxation of the likeliest forms by B3LYP-D4 in C-PCM water, in PySCF, 4 runs (9 atoms): 249 to 554 s each on 8 vCPUs (AMD EPYC, Intel Xeon).", "a search by a learned potential (OrbMol-v2, with a cheap continuum and a closed-shell stand-in for the centre), with single points and forces by B3LYP-D4 in C-PCM water in PySCF, 3 runs (9 to 12 atoms): 118 to 169 s each on 8 vCPUs (AMD EPYC).", "a search by a learned potential (OrbMol-v2, with a cheap continuum), with single points by B3LYP-D4 in C-PCM water in PySCF (3 atoms): 18 s on 8 vCPUs (AMD EPYC).", "relaxation of the likeliest forms by B3LYP-D4 in C-PCM water, in PySCF, 3 runs (3 to 9 atoms): 17 to 451 s each on 4 vCPUs (AMD EPYC, Intel Xeon).", "vibrations by B3LYP-D4 in C-PCM water, in PySCF, 5 runs (2 to 9 atoms): 5 to 276 s each on 4 vCPUs (AMD EPYC, Intel Xeon).", "def2-TZVPD single points in PySCF, in four functionals in SMD water, and in ωB97M-V also in C-PCM and a vacuum, 11 runs (2 to 9 atoms): 5 to 292 s each on 4 vCPUs (AMD EPYC, Intel Xeon).", "a search of outer waters by a learned potential (OrbMol-v2, with a cheap continuum), 2 runs (45 atoms): 372 to 497 s each on 32 vCPUs (Intel Xeon).", "relaxation with outer waters by B3LYP-D4 in C-PCM water, in PySCF, 4 runs (45 atoms): 1,042 to 1,837 s each on 16 vCPUs (AMD EPYC, Intel Xeon).", "a search of outer waters by a learned potential (OrbMol-v2, with a cheap continuum), with a closed-shell stand-in for the centre, 2 runs (45 atoms): 787 to 892 s each on 32 vCPUs (AMD EPYC, Intel Xeon).", "vibrations with outer waters by B3LYP-D4 in C-PCM water, in PySCF, 4 runs (45 atoms): 1,548 to 2,369 s each on 32 vCPUs (AMD EPYC, Intel Xeon).", "def2-TZVPD single points in PySCF, in three functionals in SMD water, 2 runs (45 atoms): 979 to 1,050 s each on 16 vCPUs (AMD EPYC).", "relaxation by B3LYP-D4 in C-PCM water, in PySCF (2 atoms): 17 s on 4 vCPUs (AMD EPYC)."]}